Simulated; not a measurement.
{"series": "Loss of Me-amd from Zn(Me-amd)Z as a radical, in the gas", "what_changes": "the ligand Z, which stays", "about": "These values are gathered from the members' own records, and the series may have further members that aren't given here. A pair of members is compared in the methods that have both. The methods disagree on it if two put it in opposite orders, each by more than any stated margin, and it's otherwise too close to tell if one is within that margin. Signs are counted likewise. A percentage is null where the mean size is within the margin. Agreement between methods doesn't show that they're right.", "quantities": [{"quantity": "the reaction's enthalpy at 298 K, in kJ/mol", "methods_and_checks": ["Single points, in Gaussian bases, on PBE0-D3(BJ) structures, with shared vibrational and spin–orbit terms. CCSD(T) is in a triple-zeta basis, with MP2's correction to quadruple zeta. A member may never have been made. The check that follows covers only the members that are marked as within it. On 36 measured main-group bond enthalpies (nearly all to H, halogens or alkyls, and none of them to Ga or In), ωB97M-V is off by a mean of 10 kJ/mol (3.1%), and passes the marks that were set beforehand."], "members": [{"member": "ZnMe(Me-amd) (Z = Me)", "note": "The DFT code warned of Me-amd in CCSD(T) (reference not lowest), so that method's value is less sure.", "ωB97M-V": 354.2, "PBE0-D3(BJ)": 339.6, "r²SCAN-D4": 334.5, "ωB97M(2)": 367.0, "CCSD(T)": 378.7}, {"member": "ZnCl(Me-amd) (Z = Cl)", "note": "ωB97M-V's reaction energy is 29 kJ/mol below CCSD(T)'s 397 (both electronic), so the main value is unsure. The DFT code warned of Me-amd in CCSD(T) (reference not lowest), so that method's value is less sure.", "ωB97M-V": 358.1, "PBE0-D3(BJ)": 344.3, "r²SCAN-D4": 339.3, "ωB97M(2)": 370.4, "CCSD(T)": 386.7}, {"member": "Zn(Me-amd)2 (Z = Me-amd, N,N'-dimethylacetamidinato)", "note": "The DFT code warned of Me-amd in CCSD(T) (reference not lowest), so that method's value is less sure.", "ωB97M-V": 357.8, "PBE0-D3(BJ)": 344.0, "r²SCAN-D4": 336.8, "ωB97M(2)": 366.5, "CCSD(T)": 378.8}], "agreement": {"margin": 4.0, "all methods": {"on_each_member's_sign": {"agree": 3, "disagree": 0}, "on_each_pair's_order": {"agree": 0, "disagree": 0, "too_close_to_tell": 3}}, "PBE0-D3(BJ) against ωB97M-V": {"on_each_member's_sign": {"agree": 3, "disagree": 0}, "on_each_pair's_order": {"agree": 0, "disagree": 0, "too_close_to_tell": 3}, "mean_difference": -14.1, "mean_absolute_difference_as_percent_of_the_mean_size": 3.9, "mean_absolute_difference_in_changes_between_members_as_percent_of_their_mean_size": null}, "r²SCAN-D4 against ωB97M-V": {"on_each_member's_sign": {"agree": 3, "disagree": 0}, "on_each_pair's_order": {"agree": 0, "disagree": 0, "too_close_to_tell": 3}, "mean_difference": -19.8, "mean_absolute_difference_as_percent_of_the_mean_size": 5.6, "mean_absolute_difference_in_changes_between_members_as_percent_of_their_mean_size": null}, "ωB97M(2) against ωB97M-V": {"on_each_member's_sign": {"agree": 3, "disagree": 0}, "on_each_pair's_order": {"agree": 0, "disagree": 0, "too_close_to_tell": 3}, "mean_difference": 11.3, "mean_absolute_difference_as_percent_of_the_mean_size": 3.2, "mean_absolute_difference_in_changes_between_members_as_percent_of_their_mean_size": null}, "CCSD(T) against ωB97M-V": {"on_each_member's_sign": {"agree": 3, "disagree": 0}, "on_each_pair's_order": {"agree": 0, "disagree": 0, "too_close_to_tell": 3}, "mean_difference": 24.7, "mean_absolute_difference_as_percent_of_the_mean_size": 6.9, "mean_absolute_difference_in_changes_between_members_as_percent_of_their_mean_size": null}}}]}